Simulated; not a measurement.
{"formula": "MgCdTe2", "space_group": "I-42d", "property": "vacancy", "of": {"defect": "Mg vacancy", "charge": 0}, "method": {"name": "r²SCAN+rVV10 supercell, relaxed in a fixed cell", "program": "dft", "known_error": "In 25 pure metals the vacancy's energy was 0.3 eV from the measured one on average and up to 1.1 eV off, and five vacancies other than O's in compounds with a gap were 0.2 to 1.1 eV too low; no alloy or metallic compound was checked, and of magnetic compounds only two oxides, whose O vacancies were 0.3 and 0.9 eV too high."}, "notes": ["It is in a supercell of 64 atoms that repeats every 12.9 Å.", "In the compound the chemical potential of Mg is at most its element's, and wherever it is lower, the vacancy costs less by as much.", "Only the neutral defect was calculated, though in a crystal with a gap a charged one may cost less.", "The values leave out spin–orbit coupling.", "The remaining notes are on the crystal's structure and ground state.", "The gap in r²SCAN+rVV10 is typically 20 to 30% too narrow, by our tests.", "With spin–orbit coupling a gap in r²SCAN+rVV10 is usually too narrow, so it needn't be nearer the real one than the gap without."], "caution": "Some of these results are doubtful; see the notes after them.", "structure": {"cell": {"a": 6.471, "c": 12.977}, "sites": [["Mg", "4a", 0, 0, 0], ["Cd", "4b", 0, 0, 0.5], ["Te", "8d", 0.2441, 0.25, 0.125]], "relaxed_in": "r²SCAN+rVV10", "starting_structure": "a calculated one from the Materials Project"}, "values": {"formation_energy_with_its_atom_put_in_its_element_eV": 4.15, "element_as": "hcp Mg (space group P6_3/mmc)", "change_of_net_moment_muB": 0.0}, "ground_state": {"method": "r²SCAN+rVV10", "program": "dft", "energy_above_hull_meV_per_atom": 3, "magnetic_order": "none"}, "notes_on_the_results": {"notes": ["With no atom moved, it would take 4.47 eV in a run without spin, and perhaps far less with spin.", "Relaxing moves the nearest atoms: 4 Te by 0.22 to 0.62 Å inwards. The only distance that shortens by 0.4 Å or more, to under 3.6 Å, is Te–Te, from 4.52 to 2.81 Å.", "The crystal's gap in r²SCAN+rVV10 is 2.12 eV, and the vacancy leaves 2.0 empty states in it, about 1.5 eV above the valence band. Its filled levels lie up to about 0.2 eV above the valence band.", "A learned potential (PET-OMat) gave DFT its first guess, and found no other low minimum by pushing the atoms around this vacancy. Two further starting structures for DFT had a new bond between two of the vacancy's anions. One of those gave the lowest form. Also relaxed: the same site from its first guess, 0.09 eV higher (its largest move is Te's 0.24 Å); the same site from a starting structure with bonded anions, 0.14 eV higher (its largest move is Te's 0.89 Å and its shortest new contact is Te–Te at 2.81 Å)."]}, "run_times": {"this_property": ["The learned potential PET-OMat, relaxations of a supercell with a vacancy (63 atoms, 1 defect position): 27 s on 16 vCPUs (Intel Xeon).", "r²SCAN+rVV10 relaxation in a fixed cell, 5 runs (4 k-points): from 39 s (63 atoms, 4 steps) to 82 s (63 atoms, spin-polarised, 4 steps) on 16 vCPUs (AMD EPYC), summing to 5.4 min.", "r²SCAN+rVV10 single point, 13 runs (63 atoms): from 28 s (4 k-points) to 1.8 min (4 k-points, spin-polarised) on 16 vCPUs (AMD EPYC), summing to 14 min.", "r²SCAN+rVV10 single point, 2 runs (8 atoms): 9 s (32 k-points) and 13 s (128 k-points) on 4 vCPUs (AMD EPYC).", "Together these used 5.4 vCPU-hours.", "Its runs, timed or not, include those on the perfect crystal, but not any shared ones behind its element's energy."]}}